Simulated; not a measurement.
{"material": "amorphous Hf₇₆Zr₁₈Y₆ oxide", "family": "amorphous high-κ oxides", "design": {"base": "Hf", "second": "Zr", "second_percent": 18, "third": "Y", "third_percent": 6, "fourth": null, "fourth_percent": 0, "nitrogen": 0}, "nominal_atomic_percent": {"Hf": 25.59, "O": 66.33, "Y": 2.02, "Zr": 6.06}, "method": "One cell of this glass, which learned potentials quenched from the melt and DFT then relaxed. One cell's values scatter about the glass's. Springs kept the hot anions from pairing. So fast a quench leaves more disorder than a real glass has, and the composition may really crystallise or unmix. VASP then calculated the cells in r²SCAN+rVV10 at one k-point, without spin. A cell counts as relaxed if no force is over 0.15 eV/Å. A learned potential proposes how the ions follow a strain or a field, and directions in which it slides are pinned. That can leave one cell's modulus a fifth too high. The moduli are Voigt's averages, an upper bound. Neighbours are counted within 1.32 times the cation's usual distance to its three nearest anions, and their means are over the cations. The mean bond length averages each kind of bond's median. The formation energy is from the elements' crystals and molecules, whose runs had their own cutoff and k-meshes, with no correction. The electrons' responses are plain r²SCAN's. The spectrum is of independent electrons on a finer mesh, with the empty bands raised by HSE06's shift. Tauc's line is fitted where α is 30,000 to 200,000 per cm, and no gap is given where it ends well below the cells' lowest transitions. The index is at 633 nm, from ε∞ in a finite field, with that spectrum's dispersion.", "check_against_measurements": {"summary": "Against measurements on dense films and bulk glasses of oxides and oxynitrides, this method's mean error, and its root-mean-square error in a change, were: density 1% low and 5% (45 cases); Young's modulus 18% low and 21% (29 cases); index 1% high and 3% (34 cases); dielectric constant κ 3% low and 37% (76 cases); Tauc gap 13% low and 23% (31 cases, and 1 with no value). Over amorphous materials of all sorts, they were 1% high and 2% for 50 bond lengths, and 1% high and 13% for 53 coordination numbers. No formation energy or thermal conductivity was compared.", "properties": {"density": {"bar": "met", "least_change_taken_as_resolved": "12%"}, "Young's modulus": {"bar": "missed, with an error in a change of 21% (23% among films), against a bar of 11% and 64% for predicting no change", "least_change_taken_as_resolved": "26%"}, "refractive index": {"bar": "missed, with an error in a change of 4.1% among films, against a bar of 3.5% and 19% for predicting no change", "least_change_taken_as_resolved": "7%"}, "dielectric constant κ": {"bar": "missed, with an error in a change of 37% (45% among films), against a bar of 15% and 90% for predicting no change", "least_change_taken_as_resolved": "57%"}, "Tauc gap": {"bar": "missed, with an error in a change of 23%, against a bar of 9% and 39% for predicting no change", "least_change_taken_as_resolved": "26%"}, "mean bond length": {"bar": "missed, with an error in a change of 2.7% among films, against a bar of 2% and 22% for predicting no change", "least_change_taken_as_resolved": "4%"}, "mean coordination number": {"bar": "missed, with an error in a change of 13% (15% among films), against a bar of 10% and 69% for predicting no change", "least_change_taken_as_resolved": "17%"}}}, "atoms_in_the_cell": {"Hf": 25, "O": 65, "Y": 2, "Zr": 6}, "density_g_per_cm3": 8.431, "youngs_modulus_gpa": 148.861, "mean_coordination": 6.303, "mean_bond_length_angstrom": 2.117, "formation_energy_ev_per_atom": -3.719, "static_dielectric_constant": 20.274, "refractive_index": 2.101, "tauc_gap_ev": 5.357, "bulk_modulus_gpa": 123.819, "shear_modulus_gpa": 57.271, "electronic_dielectric_constant": 4.281, "hse06_gap_between_levels_at_gamma_ev": 5.126, "failures": [], "structure_from_the_learned_potential": {"cubic_cell_side_angstrom": 10.717, "positions_angstrom": {"Hf": [[4.674, 9.406, 9.971], [2.307, 4.507, 4.43], [3.292, 1.823, 5.973], [3.621, 7.495, 2.275], [7.591, 3.974, 3.219], [0.264, 7.292, 3.034], [7.357, 2.184, 6.028], [9.021, 6.81, 0.35], [0.305, 3.976, 1.158], [8.615, 2.8, 9.099], [1.112, 8.775, 10.496], [5.909, 9.703, 6.237], [2.924, 9.569, 7.044], [10.491, 2.717, 4.076], [4.826, 2.125, 2.835], [5.41, 1.65, 8.925], [6.194, 4.668, 0.363], [10.188, 0.623, 0.801], [1.476, 10.445, 3.597], [8.396, 10.055, 8.994], [6.91, 7.01, 8.515], [6.685, 9.83, 1.561], [8.76, 10.657, 3.782], [7.317, 7.153, 3.212], [4.242, 4.413, 7.546]], "O": [[7.562, 5.711, 9.95], [1.815, 8.449, 8.317], [9.196, 6.849, 4.0], [7.142, 8.968, 7.665], [6.726, 5.467, 4.324], [1.796, 4.501, 10.596], [0.11, 7.001, 9.804], [1.293, 3.435, 2.878], [9.673, 9.875, 7.303], [4.595, 5.814, 1.224], [6.24, 3.315, 1.859], [5.289, 2.613, 6.82], [0.435, 4.394, 5.114], [9.377, 3.185, 2.411], [8.781, 1.105, 10.102], [2.141, 6.094, 3.198], [2.488, 3.537, 6.683], [5.177, 7.365, 3.47], [1.192, 10.291, 1.334], [6.678, 2.993, 9.842], [6.842, 8.0, 5.38], [4.219, 0.089, 5.616], [2.576, 7.447, 0.475], [3.065, 0.65, 2.774], [10.283, 9.957, 10.002], [2.144, 0.802, 7.477], [1.375, 1.52, 5.009], [5.113, 7.59, 9.315], [4.67, 0.779, 10.545], [4.905, 4.864, 9.512], [8.449, 0.217, 1.797], [2.733, 10.013, 10.101], [0.074, 6.865, 6.279], [7.497, 9.177, 3.37], [6.694, 10.006, 10.229], [8.155, 3.624, 7.301], [9.7, 3.843, 10.359], [3.699, 2.723, 8.798], [7.257, 0.18, 5.335], [10.418, 8.196, 1.38], [3.705, 2.699, 1.299], [5.791, 0.467, 2.614], [3.667, 2.956, 4.323], [2.728, 5.648, 8.322], [0.951, 1.985, 0.218], [4.773, 10.364, 8.056], [8.458, 8.054, 9.528], [10.186, 9.302, 4.124], [10.565, 0.901, 2.964], [2.038, 8.543, 3.135], [4.336, 8.272, 6.284], [8.75, 3.634, 4.911], [7.288, 1.128, 7.927], [4.77, 8.925, 1.267], [9.451, 1.303, 5.323], [6.464, 2.595, 4.271], [8.367, 6.449, 7.117], [5.788, 5.747, 7.217], [3.707, 5.421, 5.613], [0.032, 4.712, 7.911], [10.421, 5.778, 1.723], [7.636, 5.509, 1.807], [1.544, 9.759, 5.646], [7.595, 7.903, 1.298], [10.37, 1.967, 8.013]], "Y": [[9.034, 8.202, 5.986], [1.42, 3.11, 8.732]], "Zr": [[0.933, 6.586, 8.033], [3.302, 5.749, 10.349], [2.794, 1.011, 0.759], [5.303, 6.598, 5.431], [0.209, 0.584, 6.676], [9.502, 4.98, 6.374]]}}, "structure_relaxed_by_dft": {"cubic_cell_side_angstrom": 10.704, "positions_angstrom": {"Hf": [[4.629, 9.383, 9.981], [2.311, 4.485, 4.43], [3.28, 1.808, 5.959], [3.61, 7.475, 2.282], [7.586, 3.956, 3.2], [0.267, 7.3, 3.041], [7.348, 2.174, 6.026], [9.012, 6.773, 0.346], [0.343, 3.999, 1.141], [8.618, 2.834, 9.105], [1.085, 8.772, 10.491], [5.901, 9.676, 6.225], [2.918, 9.552, 7.046], [10.475, 2.72, 4.058], [4.835, 2.094, 2.835], [5.416, 1.614, 8.916], [6.17, 4.646, 0.358], [10.162, 0.647, 0.807], [1.47, 10.438, 3.59], [8.381, 10.05, 8.996], [6.9, 7.012, 8.509], [6.681, 9.791, 1.553], [8.74, 10.643, 3.772], [7.314, 7.13, 3.211], [4.261, 4.398, 7.522]], "O": [[7.525, 5.709, 9.939], [1.825, 8.421, 8.323], [9.186, 6.832, 4.012], [7.131, 8.953, 7.664], [6.719, 5.441, 4.321], [1.806, 4.555, 10.556], [0.093, 6.997, 9.801], [1.299, 3.443, 2.875], [9.659, 9.874, 7.302], [4.582, 5.81, 1.206], [6.229, 3.293, 1.85], [5.308, 2.61, 6.809], [0.443, 4.375, 5.124], [9.373, 3.171, 2.388], [8.766, 1.135, 10.096], [2.153, 6.096, 3.221], [2.495, 3.525, 6.661], [5.181, 7.349, 3.459], [1.177, 10.298, 1.335], [6.669, 2.987, 9.82], [6.834, 7.982, 5.382], [4.231, 0.092, 5.616], [2.572, 7.478, 0.486], [3.071, 0.65, 2.775], [10.259, 9.966, 9.993], [2.142, 0.794, 7.467], [1.372, 1.52, 4.997], [5.052, 7.546, 9.319], [4.655, 0.764, 10.541], [4.893, 4.83, 9.489], [8.436, 0.193, 1.787], [2.702, 10.02, 10.078], [0.072, 6.863, 6.268], [7.499, 9.151, 3.374], [6.663, 10.001, 10.206], [8.157, 3.614, 7.285], [9.654, 3.922, 10.378], [3.708, 2.692, 8.768], [7.262, 0.162, 5.335], [10.397, 8.2, 1.382], [3.706, 2.698, 1.296], [5.802, 0.436, 2.632], [3.677, 2.943, 4.312], [2.729, 5.629, 8.272], [0.933, 2.021, 0.221], [4.768, 10.33, 8.054], [8.438, 8.053, 9.541], [10.181, 9.294, 4.118], [10.543, 0.906, 2.963], [2.035, 8.544, 3.118], [4.323, 8.26, 6.266], [8.741, 3.636, 4.888], [7.286, 1.111, 7.917], [4.767, 8.908, 1.27], [9.434, 1.311, 5.32], [6.475, 2.558, 4.251], [8.361, 6.453, 7.133], [5.788, 5.753, 7.217], [3.725, 5.389, 5.602], [0.023, 4.701, 7.901], [10.422, 5.785, 1.738], [7.626, 5.487, 1.802], [1.551, 9.746, 5.638], [7.585, 7.879, 1.301], [10.363, 1.976, 8.022]], "Y": [[9.019, 8.207, 5.982], [1.45, 3.119, 8.716]], "Zr": [[0.919, 6.568, 8.027], [3.332, 5.818, 10.282], [2.78, 1.03, 0.757], [5.299, 6.583, 5.42], [0.197, 0.599, 6.674], [9.486, 4.982, 6.348]]}}, "run_times": ["melt and quench on the learned potential PET-MAD-S 1.6 (with VASP's single points, to correct its pressure), 6 runs (98 to 101 atoms): 7,113 to 10,944 s each on 4 vCPUs (AMD EPYC).", "r²SCAN+rVV10 relaxation in VASP, 6 runs (98 to 101 atoms): 267 to 967 s each on 16 vCPUs (AMD EPYC, Intel Xeon).", "r²SCAN response to a field in VASP, 4 runs (98 to 101 atoms): 1,740 to 2,267 s each on 16 vCPUs (AMD EPYC).", "r²SCAN+rVV10 force constants in VASP, 4 runs (98 to 101 atoms): 597 to 868 s each on 16 vCPUs (AMD EPYC, Intel Xeon).", "r²SCAN+rVV10 elastic constants in VASP, 6 runs (98 to 101 atoms): 770 to 1,381 s each on 16 vCPUs (AMD EPYC, Intel Xeon).", "HSE06 levels in VASP, 4 runs (98 to 101 atoms): 285 to 356 s each on 16 vCPUs (AMD EPYC).", "r²SCAN optical spectrum in VASP, 4 runs (98 to 101 atoms): 641 to 867 s each on 16 vCPUs (AMD EPYC, Intel Xeon)."]}